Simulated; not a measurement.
{"formula": "Ba2Ca2Rh", "space_group": "C2/m", "property": "orbital make-up of the electronic states", "method": {"name": "r²SCAN+rVV10, with Löwdin's projections of the states", "program": "our DFT code", "known_error": "In our tests on 61 crystals, our DFT code and VASP agreed within 0.05 eV on a centre and 1 point on a share nine times in ten, but another choice of orbitals often changes a share by 10 to 60% of itself, and typically moves a centre by 0.1 eV, or by 0.3 for an early metal's d and 0.7 for a metal's p."}, "notes": ["Our DFT code projects the states on free atoms' orbitals, made orthogonal by Löwdin's method, and our own script averages over energy, so counts and shares are approximate."], "caution": "Some of these results are doubtful; see the notes after them.", "structure": {"cell": {"a": 27.108, "b": 4.44, "c": 7.032, "beta": 94.01}, "sites": [["Ba", "4i", 0.0531, 0, 0.2787], ["Ba", "4i", 0.3161, 0, 0.5581], ["Ca", "4i", 0.1887, 0, -0.0684], ["Ca", "4i", 0.4206, 0, 0.2221], ["Rh", "4i", 0.1237, 0, 0.6034]], "relaxed_in": "r²SCAN+rVV10", "starting_structure": "a calculated one from the Alexandria database"}, "values": {"filled_shells": null, "shares_at_the_fermi_level_percent": null}, "ground_state": {"method": "r²SCAN+rVV10", "program": "our DFT code", "energy_above_hull_meV_per_atom": 44, "magnetic_order": "ferromagnetic", "kind_of_order_is_decided_in_this_method": false}, "notes_on_the_results": {"notes": ["A run for this analysis departs from the ground state's: a moment differs by 0.22 μB. So one of the two isn't converged, or they are in different states. For that reason its figures, which follow, don't count as the crystal's values. Filled states per atom, of the shells that this analysis covers, with their centre, and in brackets their mean energies around the 10% and the 90% mark: Ba 5p, 6.0 electrons at −14.10 eV (−14.37 to −13.82); Rh 4d, 9.1 electrons at −1.98 eV (−2.26 to −1.62). Energies are from the Fermi level, and states are counted down to −12 eV, or −17 for Ba 5p. A shell may have gaps between its marks, and a little weight in a distant band can pull either one far out.", "A run for this analysis departs from the ground state's: a moment differs by 0.22 μB. So one of the two isn't converged, or they are in different states. For that reason its figures, which follow, don't count as the crystal's values. States at the Fermi level, per eV and per atom of each element: Ba 5d 0.750, Ca 3d 0.400 and Rh 4d 0.106. So the states there are 45% Ba 5d, 24% Ca 3d, 3% Rh 4d and 27% in other orbitals. The d shells of Ba and Ca are wide enough to take in part of their neighbours' states, so their shares can be too high. All the states, of both spins, per eV and atom: 0.661 at the Fermi level. Below it they average 0.746 over 0.3 eV and 0.637 over 1.5 eV, and above it 0.767 and 1.097. Within 1.5 eV of the Fermi level, and averaged over about 0.1 eV, that density is highest (1.49) at +1.10 eV. It is lowest (0.34) at −1.30 eV.", "The remaining notes are on the crystal's structure and ground state.", "The crystal's relaxation moved far from the starting structure.", "The magnetic order is undecided, since no order with opposed spins was tried. DFT often gives a metal weak moments that the real one lacks, so this one's may not be real."]}, "run_times": {"this_property": ["Our DFT code, r²SCAN+rVV10 single point with density of states, 4 runs (10 atoms, 2,250-point k-mesh for the density of states, spin-polarised): from 7.2 min (320 k-points) to 14 min (1,152 k-points) on 16 vCPUs (AMD EPYC), summing to 42 min.", "Of these, the runs added for the analysis of the shells (methods run: r²SCAN+rVV10) used 5.6 vCPU-hours.", "Of these, the runs added for the analysis of the Fermi level (methods run: r²SCAN+rVV10) used 5.6 vCPU-hours.", "A calculation may also rest on runs that weren't added for it."]}}